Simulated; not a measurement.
{"formula": "KGdMgTe3", "space_group": "Cmcm", "property": "magnetic ordering temperature, exchange couplings and magnons", "method": {"name": "r²SCAN+rVV10 fit to collinear orders' energies, with a classical Monte Carlo", "program": "The DFT code and UppASD 6.0.2", "known_error": "Our tests had too few crystals with such spins to give its error."}, "notes": ["These values belong to the calculated collinear order, which may well not be the real one, and another order would have others.", "The couplings are from the energies of collinear orders, with the relaxed crystal held. 17 runs were made, in cells of up to 36 atoms. The k-meshes have 36 to 96 points.", "The model leaves out anisotropy, which can hold a collinear order against a small gain.", "The Curie–Weiss temperature is much rougher than an ordering temperature, and can have the wrong sign where couplings compete.", "A coupling's neighbours are the number of such pairs that an atom of its first site has, on average.", "With the same couplings, quantum spins S would have mean-field and Curie–Weiss temperatures (S + 1)/S times as large as these classical ones.", "The model leaves out the spins' dipolar energy, which matters where they order at a few kelvin.", "The values leave out spin–orbit coupling.", "The remaining notes are on the crystal's structure and ground state.", "The gap in r²SCAN+rVV10 is typically 20 to 30% too narrow, by our tests.", "With spin–orbit coupling a gap in r²SCAN+rVV10 is usually too narrow, so it needn't be nearer the real one than the gap without.", "r²SCAN+rVV10 can choose the wrong magnetic order, or give one to a crystal that really has none."], "caution": "Some of these results are doubtful; see the notes after them.", "values": {"neel_temperature_K": null, "mean_field_temperature_K": null, "curie_weiss_temperature_K": -7.5, "model_keeps_the_order": false, "magnon_bandwidth_meV": null, "mean_spins_with_what_they_induce_μB": {"Gd": 7.0}, "chief_couplings": [{"pair": "Gd–Gd", "distance_Å": 4.5, "neighbours": 2, "spins": "opposed", "J_meV": -0.36}, {"pair": "Gd–Gd", "distance_Å": 5.92, "neighbours": 2, "spins": "opposed", "J_meV": -0.48}, {"pair": "Gd–Gd", "distance_Å": 7.44, "neighbours": 4, "spins": "parallel", "J_meV": 0.01}, {"pair": "Gd–Gd", "distance_Å": 8.04, "neighbours": 4, "spins": "half opposed", "J_meV": -0.02}, {"pair": "Gd–Gd", "distance_Å": 9.0, "neighbours": 2, "spins": "parallel", "J_meV": -0.11}]}, "structure": {"cell": {"a": 4.499, "b": 15.439, "c": 11.845}, "sites": [["K", "4c", 0, 0.2495, 0.25], ["Gd", "4a", 0, 0, 0], ["Mg", "4c", 0, 0.5346, 0.25], ["Te", "4c", 0, 0.9264, 0.25], ["Te", "8f", 0, 0.3668, 0.5571]], "relaxed_in": "r²SCAN+rVV10", "starting_structure": "a calculated one from the Open Quantum Materials Database"}, "ground_state": {"method": "r²SCAN+rVV10", "program": "dft", "energy_above_hull_meV_per_atom": 30, "magnetic_order": "antiferromagnetic"}, "notes_on_the_results": {"notes": ["They are fitted to E = −Σ J e·e over pairs of unit vectors, so a positive J favours parallel spins. There are 5 couplings, out to 9.0 Å, which take in those of longer bonds. The fit misses the energies by 0.00 meV per spin, where those energies span 1.7 meV per spin.", "All of one atom's couplings add up to: Gd +1.50 meV. In such a sum each counts as positive where it favours this order. In the model, parallel spins lie 1.7 meV per spin above this order, with the structure held.", "Cooled in UppASD, the model ends in a spiral or canted state, 0.01 meV per spin below this order. That gain is 1.9% of the cooled state's energy. In that state the Gd–Gd pairs at 4.50 Å that are opposed in this order have a mean cosine of −0.81, and the Gd–Gd pairs at 9.00 Å that are parallel in this order have a mean cosine of +0.31.", "In a classical Monte Carlo (UppASD) the cooled state orders at 2.0 K, against 5.9 K in mean field. Since that state isn't the collinear order that was calculated, neither of its temperatures is given as a value.", "The remaining notes are on the crystal's structure and ground state.", "The ground state's band edges weren't searched for again with spin–orbit coupling, so its gap with that may be too wide."]}, "run_times": {"this_property": ["r²SCAN+rVV10 single point, 12 runs (spin-polarised): from 75 s to 4.1 min (both of those: 24 atoms, 40 k-points) on 4 vCPUs (Intel Xeon), summing to 29 min.", "r²SCAN+rVV10 single point, 5 runs (36 atoms, 36 k-points, spin-polarised): 66 s to 3.6 min each on 16 vCPUs (Intel Xeon), summing to 10 min.", "UppASD, classical Heisenberg Monte Carlo temperature scan with the model's ground state (4 spins and 28 couplings per cell, supercells of some thousands of spins): 44 s on 16 vCPUs (AMD EPYC).", "Together these used 4.9 vCPU-hours."]}}